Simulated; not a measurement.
{"formula": "Ba3Ga3N5", "space_group": "C2/c", "property": "relaxed structure and formation energy", "method": {"name": "r²SCAN", "program": "dft", "known_error": "On compounds other than oxides and halides in our tests, it missed measured formation enthalpies by 0.06 eV per atom and volumes by 1.6% on average. Its competing phases and elements may have used any of our builds. Put on one zero, their energies agreed within 0.13 meV per atom in nine of ten, but about one magnetic run in fifty ended in another state."}, "notes": ["A learned potential took the relaxation's first steps, and DFT finished it. No distortion of lower symmetry was looked for, except any that an order of spins or orbitals brings, so the crystal may be unstable against one.", "The hull is built from a list of measured and predicted phases of these elements, in the same method. Most of those were relaxed by a learned potential and then loosely by DFT, which in a few left the potential's cell as it was.", "A label such as Ba1 counts that element's sites, in the structure's order.", "The formation energy is relative to bcc Ba, α-Ga and N₂ molecules.", "The gap in r²SCAN is typically 20 to 30% too narrow, by our tests."], "caution": "Some of these results are doubtful; see the notes after them.", "values": {"formation_energy_eV_per_atom": -0.699, "energy_above_hull_meV_per_atom": 8, "cohesive_energy_eV_per_atom": 4.21, "band_gap_eV": 1.93, "gap_is_direct": false, "least_direct_gap_eV": 1.98, "density_g_per_cm3": 5.99, "volume_Å3_per_atom": 17.42, "magnetic_order": "none", "dimensions_of_bonding": 3, "is_polar": false, "nearest_neighbours_Å": {"Ga–N": 1.92, "Ba–N": 2.68}, "neighbours": {"Ba1": "6 N (2 at 2.72, 2 at 2.77 and 2 at 2.91 Å)", "Ba2": "8 N at 2.89 to 3.12 Å", "Ba3": "5 N (4 at 2.68 to 2.85 and 1 at 3.27 Å) and 1 Ga at 3.16 Å [1 more N at 3.59 Å]", "Ba4": "6 N at 2.73 to 3.06 Å", "Ga1 and Ga2": "4 N at 1.92 to 2.06 Å and 1 Ga at 2.67 to 2.68 Å [GaN₄, with angles of 90 to 138°]", "Ga3": "4 N (1 at 1.97, 2 at 1.98 and 1 at 2.00 Å) and 2 Ga at 2.67 and 2.68 Å [GaN₄ tetrahedron, angles 97 to 126°]", "N1 and N2": "3 Ga at 1.97 to 2.06 Å and 3 Ba at 2.72 to 3.06 Å", "N3": "2 Ga at 1.92 Å (110° apart) and 4 Ba at 2.81 to 3.27 Å", "N4 and N5": "2 Ga at 1.97 to 2.01 Å (84 to 85° apart) and 4 Ba at 2.68 to 3.10 Å"}, "shortest_distances_of_other_pairs_Å": {"Ba–Ba": 3.6}, "lowest_mixture_of_other_formulas": [{"formula": "Ba3Ga2N4", "space_group": "Pnna", "share_of_atoms": 0.818, "formation_energy_eV_per_atom": -0.719, "structure_is_from": "the Materials Project"}, {"formula": "GaN", "space_group": "P6_3mc", "share_of_atoms": 0.182, "formation_energy_eV_per_atom": -0.653, "structure_is_from": "the Materials Project"}], "energy_above_that_mixture_meV_per_atom": 8}, "measured": ["Measured at an unlisted temperature: a = 16.801 Å, b = 8.330 Å, c = 11.623 Å and β = 109.92° (Hintze et al., Chemistry of Materials, 2011; COD 4001634). The relaxed volume is 0.2% larger. In the measured cell, the relaxed fractional coordinates put every atom within 0.04 Å of its measured place.", "Measured: density 6.004 g/cm³ (monoclinic, calculated from X-ray cell).", "Measured: volume 17.38 Å³/atom (293 K, diffraction)."], "structure": {"cell": {"a": 16.783, "b": 8.333, "c": 11.651, "beta": 109.81}, "sites": [["Ba", "4e", 0, 0.1554, 0.25], ["Ba", "4e", 0, 0.6617, 0.25], ["Ba", "8f", 0.189, 0.4096, 0.3841], ["Ba", "8f", 0.206, 0.1248, 0.8374], ["Ga", "8f", 0.0793, 0.0675, 0.9984], ["Ga", "8f", 0.0796, 0.4355, 0.0568], ["Ga", "8f", 0.0977, 0.245, 0.5497], ["N", "8f", 0.0302, 0.3987, 0.4211], ["N", "8f", 0.0446, 0.0743, 0.617], ["N", "8f", 0.137, 0.2682, 0.0031], ["N", "8f", 0.1514, 0.1033, 0.4612], ["N", "8f", 0.1564, 0.4079, 0.6735]], "relaxed_in": "r²SCAN", "before_relaxation": {"source": "a measured one from the Crystallography Open Database", "space_group": "C2/c", "cell": {"a": 16.801, "b": 8.33, "c": 11.623, "beta": 109.92}, "sites": [["Ba", "4e", 0, 0.1555, 0.25], ["Ba", "4e", 0, 0.6617, 0.25], ["Ba", "8f", 0.1889, 0.4101, 0.3843], ["Ba", "8f", 0.2055, 0.124, 0.8361], ["Ga", "8f", 0.0794, 0.0682, 0.9984], ["Ga", "8f", 0.0797, 0.4355, 0.0573], ["Ga", "8f", 0.0976, 0.2449, 0.5495], ["N", "8f", 0.0301, 0.3998, 0.4208], ["N", "8f", 0.0452, 0.0747, 0.6171], ["N", "8f", 0.1365, 0.2677, 0.0016], ["N", "8f", 0.1516, 0.1039, 0.4601], ["N", "8f", 0.1583, 0.4055, 0.6749]]}}, "notes_on_the_results": {"notes": ["Through its 5 to 8 N, each Ba shares faces with 0 to 4 Ba, edges with 2 to 6 Ba and 2 to 8 Ga, and corners with 2 to 6 Ba and 4 to 8 Ga. Through its 4 N, Ga1 shares edges with 3 Ba and 2 Ga, and corners with 8 Ba and 2 Ga (Ga–N–Ga 105 to 110°). Through their 4 N, Ga2 and Ga3 each share edges with 4 Ba and 2 Ga, and corners with 6 Ba and 2 Ga (Ga–N–Ga 105 to 110°).", "Learned potentials relaxed some other structures of this formula and put them higher, and DFT didn't calculate them, so one may still be lower. The nearest is in space group P-1, and is estimated to lie about 15 meV per atom higher.", "The relaxed crystal is itself among the listed phases, one from the Materials Project, and the Materials Project or the COD lists a sample in its space group.", "No moments survive from a start with parallel spins.", "The band gap is indirect, from the zone-boundary point k = (1, 0, 0) to Γ. The least direct gap lies at Γ. Here k is in the reciprocal axes of the conventional cell."]}, "run_times": {"relaxation_and_ground_state": ["The learned potential PET-MAD, first guess at the structure, which DFT may not use (44 atoms): 19 s on 4 vCPUs (AMD EPYC).", "r²SCAN single point, 2 runs (44 atoms): 13 s (15 k-points, spin-polarised) and 25 s (72 k-points) on 16 vCPUs (AMD EPYC).", "r²SCAN relaxation (44 atoms, 15 k-points, 5 steps): 17 s on 16 vCPUs (AMD EPYC).", "r²SCAN single point with band energies, 2 runs (44 atoms, 15 k-points): 14 s (bands at 10 k-points) and 33 s (bands at 47 k-points) on 16 vCPUs (AMD EPYC).", "Together these used 28 vCPU-minutes."]}}